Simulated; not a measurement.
{"material": "amorphous Si₇₂N₂₈ at 2.661 g/cm³", "family": "covalent amorphous films", "design": {"base": "Si", "second": "N", "second_percent": 28, "third": null, "third_percent": 0, "fourth": null, "fourth_percent": 0, "packing": 103}, "nominal_atomic_percent": {"N": 28.0, "Si": 72.0}, "method": "One cell of this glass, which learned potentials quenched from the melt and DFT then relaxed. One cell's values scatter about the glass's. Springs hindered gas molecules from forming while it was hot, and where there is Si they also hinder any O from bonding to C or H. The density is an input. So fast a quench leaves far more dangling bonds than a real film has, and the composition may really crystallise or unmix. VASP then calculated the cells in r²SCAN+rVV10 at one k-point, without spin. A cell counts as relaxed if no force is over 0.15 eV/Å. A learned potential proposes how the ions follow a strain or a field, and directions in which it slides are pinned. That can leave one cell's modulus a fifth too high. The moduli are Voigt's averages, an upper bound. Neighbours are counted within 0.4 Å of the sum of their covalent radii but not across four-membered rings, and their means are over the atoms other than hydrogen. The mean bond length averages each kind of bond's median, and leaves out bonds to hydrogen. The formation energy is from the elements' crystals and molecules, whose runs had their own cutoff and k-meshes, with no correction. The electrons' responses are plain r²SCAN's. The spectrum is of independent electrons on a finer mesh, with the empty bands raised by HSE06's shift. The index is at 633 nm, from ε∞ in a finite field, with that spectrum's dispersion. A defect's absorption can pull a cell's index below √ε∞.", "check_against_measurements": {"summary": "Against measurements on deposited films, at their measured densities, this method's mean error, and its root-mean-square error in a change, were: Young's modulus 15% high and 31% (9 cases, and 4 with no value); index 31% high and 76% (10 cases, and 7 with no value); dielectric constant κ 4% low and 23% (13 cases, and 1 with no value). Over amorphous materials of all sorts, they were 1% high and 2% for 50 bond lengths, and 1% high and 13% for 53 coordination numbers. The index did no better than predicting no change. No formation energy or thermal conductivity was compared.", "properties": {"Young's modulus": {"bar": "missed, with an error in a change of 31%, against a bar of 22% and 143% for predicting no change", "least_change_taken_as_resolved": "37%"}, "dielectric constant κ": {"bar": "missed, with an error in a change of 23%, against a bar of 15% and 40% for predicting no change", "least_change_taken_as_resolved": "27%"}, "mean bond length": {"bar": "missed, with an error in a change of 2.7% among films, against a bar of 2% and 22% for predicting no change", "least_change_taken_as_resolved": "4%"}, "mean coordination number": {"bar": "missed, with an error in a change of 13% (15% among films), against a bar of 10% and 69% for predicting no change", "least_change_taken_as_resolved": "17%"}}, "failed": {"refractive index": "an error in a change of 76%, against a bar of 3.5% and 18% for predicting no change"}}, "atoms_in_the_cell": {"N": 28, "Si": 72}, "density_g_per_cm3": 2.661, "youngs_modulus_gpa": 156.047, "mean_coordination": 3.7, "mean_bond_length_angstrom": 2.079, "formation_energy_ev_per_atom": -0.319, "pressure_gpa": 1.692, "bulk_modulus_gpa": 113.346, "shear_modulus_gpa": 61.41, "failures": [], "structure_from_the_learned_potential": {"cubic_cell_side_angstrom": 11.464, "positions_angstrom": {"N": [[9.874, 1.067, 0.641], [8.644, 3.564, 0.31], [6.319, 6.878, 8.81], [9.213, 0.03, 6.997], [5.379, 11.377, 10.971], [10.218, 8.704, 1.159], [10.409, 8.689, 8.125], [8.588, 10.066, 3.086], [5.182, 2.199, 9.276], [5.901, 10.141, 2.042], [7.973, 10.501, 0.457], [2.891, 0.649, 9.978], [7.872, 9.12, 8.462], [9.874, 5.895, 0.872], [4.667, 6.507, 10.951], [7.684, 1.453, 10.495], [8.986, 6.35, 8.695], [7.429, 6.094, 11.145], [11.192, 6.803, 3.041], [4.133, 0.478, 7.453], [4.44, 4.825, 8.665], [5.102, 9.317, 8.18], [9.505, 11.007, 9.635], [6.759, 0.036, 8.463], [2.579, 2.778, 8.249], [0.853, 10.436, 9.075], [7.207, 4.117, 9.328], [6.178, 8.727, 10.844]], "Si": [[8.679, 9.337, 1.539], [7.202, 5.155, 2.859], [4.682, 6.436, 9.205], [10.069, 3.081, 8.578], [0.906, 5.666, 2.439], [7.201, 1.78, 2.976], [0.856, 2.223, 8.297], [6.374, 8.605, 9.104], [7.854, 5.111, 5.151], [2.173, 3.649, 5.364], [3.675, 1.537, 8.717], [11.211, 0.69, 4.388], [4.846, 2.038, 3.153], [0.065, 9.006, 0.032], [6.213, 0.93, 9.828], [2.816, 8.586, 2.428], [11.447, 5.411, 0.317], [1.797, 8.982, 4.489], [4.983, 5.646, 3.522], [1.009, 3.594, 3.35], [6.155, 11.215, 5.258], [1.168, 1.619, 6.045], [6.274, 10.161, 0.335], [7.227, 1.836, 5.388], [8.338, 5.168, 0.803], [9.906, 7.192, 1.971], [11.45, 8.893, 6.708], [7.539, 5.828, 9.46], [5.48, 10.844, 7.469], [5.593, 7.686, 4.604], [10.332, 5.371, 8.115], [1.214, 7.067, 10.658], [4.766, 9.473, 3.195], [11.161, 7.822, 4.472], [4.391, 3.734, 4.707], [10.369, 2.687, 3.444], [6.152, 7.166, 0.193], [1.171, 0.489, 9.816], [1.938, 10.203, 1.038], [2.849, 11.439, 6.357], [2.842, 4.258, 9.092], [10.76, 9.788, 9.456], [3.682, 2.188, 1.152], [8.344, 10.794, 8.334], [8.82, 0.239, 11.046], [1.821, 9.741, 7.767], [0.436, 3.422, 10.748], [9.105, 1.815, 6.771], [8.89, 7.88, 7.841], [3.7, 0.21, 11.433], [10.168, 10.642, 5.815], [1.588, 11.201, 3.233], [10.938, 5.877, 5.889], [1.811, 5.813, 6.297], [9.823, 3.824, 5.361], [9.043, 2.367, 1.53], [3.96, 0.013, 4.228], [1.609, 1.794, 2.049], [7.089, 10.926, 3.139], [0.107, 1.376, 0.299], [3.097, 6.356, 2.382], [5.736, 3.672, 8.516], [2.665, 3.854, 11.341], [9.146, 9.086, 4.433], [3.138, 6.123, 0.163], [8.306, 3.033, 10.175], [7.225, 7.478, 2.379], [6.175, 3.726, 6.179], [3.676, 8.292, 8.005], [7.855, 7.475, 5.631], [1.158, 5.865, 8.611], [3.33, 7.623, 5.766]]}}, "structure_relaxed_by_dft": {"cubic_cell_side_angstrom": 11.464, "positions_angstrom": {"N": [[9.872, 1.058, 0.644], [8.638, 3.574, 0.329], [6.331, 6.863, 8.823], [9.239, 0.009, 7.003], [5.365, 11.359, 10.958], [10.22, 8.644, 1.158], [10.4, 8.684, 8.086], [8.589, 10.032, 3.057], [5.175, 2.189, 9.259], [5.905, 10.148, 2.042], [7.968, 10.467, 0.436], [2.884, 0.623, 9.918], [7.874, 9.106, 8.478], [9.84, 5.877, 1.136], [4.627, 6.464, 10.895], [7.685, 1.442, 10.508], [8.998, 6.358, 8.748], [7.42, 6.088, 11.202], [11.363, 6.869, 3.175], [4.141, 0.466, 7.416], [4.428, 4.805, 8.619], [5.116, 9.319, 8.174], [9.515, 10.988, 9.636], [6.774, 0.031, 8.471], [2.53, 2.75, 8.204], [0.839, 10.422, 9.029], [7.215, 4.107, 9.343], [6.149, 8.703, 10.852]], "Si": [[8.671, 9.291, 1.512], [7.186, 5.211, 2.916], [4.685, 6.42, 9.147], [10.191, 3.128, 8.711], [1.008, 5.699, 2.509], [7.205, 1.794, 2.978], [0.835, 2.117, 8.153], [6.371, 8.597, 9.114], [7.838, 5.111, 5.192], [2.148, 3.658, 5.388], [3.673, 1.524, 8.677], [11.094, 0.683, 4.293], [4.836, 2.042, 3.121], [0.046, 8.939, 0.003], [6.212, 0.922, 9.831], [2.795, 8.598, 2.415], [11.385, 5.446, 0.461], [1.873, 9.213, 4.458], [4.987, 5.648, 3.599], [1.008, 3.614, 3.364], [6.247, 11.208, 5.277], [1.161, 1.556, 5.918], [6.264, 10.145, 0.333], [7.286, 1.825, 5.365], [8.312, 5.161, 0.888], [9.965, 7.229, 2.2], [11.456, 8.936, 6.693], [7.547, 5.825, 9.503], [5.511, 10.844, 7.45], [5.6, 7.739, 4.564], [10.358, 5.391, 8.17], [1.171, 7.007, 10.687], [4.709, 9.545, 3.169], [11.291, 7.997, 4.513], [4.366, 3.703, 4.714], [10.344, 2.74, 3.428], [6.077, 7.135, 0.19], [1.159, 0.489, 9.767], [1.895, 10.15, 0.976], [2.865, 11.415, 6.294], [2.825, 4.231, 9.045], [10.758, 9.755, 9.444], [3.665, 2.173, 1.114], [8.353, 10.779, 8.34], [8.82, 0.217, 11.045], [1.852, 9.737, 7.738], [0.294, 3.479, 10.892], [9.18, 1.802, 6.738], [8.88, 7.862, 7.828], [3.673, 0.192, 11.383], [10.117, 10.625, 5.76], [1.39, 11.164, 3.108], [10.884, 5.816, 5.923], [1.772, 5.883, 6.264], [9.821, 3.844, 5.361], [9.04, 2.365, 1.534], [4.124, 0.051, 4.279], [1.644, 1.8, 2.101], [7.114, 10.931, 3.13], [0.114, 1.36, 0.323], [3.183, 6.383, 2.398], [5.751, 3.659, 8.499], [2.604, 3.853, 11.287], [9.159, 9.007, 4.359], [3.12, 6.106, 0.178], [8.317, 3.02, 10.192], [7.073, 7.535, 2.365], [6.175, 3.68, 6.175], [3.698, 8.294, 7.963], [7.868, 7.466, 5.629], [1.174, 5.901, 8.594], [3.335, 7.7, 5.71]]}}, "run_times": ["melt and quenches on learned NEPs in LAMMPS, and an anneal on PET-MAD-S 1.6, 6 runs (100 atoms): 2,699 to 5,396 s each on 4 vCPUs (AMD EPYC, Intel Xeon).", "r²SCAN+rVV10 relaxation in VASP, 6 runs (100 atoms): 309 to 858 s each on 16 vCPUs (AMD EPYC, Intel Xeon).", "r²SCAN response to a field in VASP, 3 runs (100 atoms): 970 to 2,191 s each on 16 vCPUs (AMD EPYC, Intel Xeon).", "r²SCAN+rVV10 force constants in VASP, 3 runs (100 atoms): 381 to 682 s each on 16 vCPUs (AMD EPYC, Intel Xeon).", "r²SCAN+rVV10 elastic constants in VASP, 6 runs (100 atoms): 660 to 1,255 s each on 16 vCPUs (AMD EPYC, Intel Xeon).", "HSE06 levels in VASP, 4 runs (100 atoms): 87 to 216 s each on 16 vCPUs (AMD EPYC, Intel Xeon).", "r²SCAN optical spectrum in VASP, 4 runs (100 atoms): 371 to 545 s each on 16 vCPUs (AMD EPYC).", "r²SCAN response to a field in VASP, with no result: 69 s on 16 vCPUs (AMD EPYC)."]}